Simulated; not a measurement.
{"formula": "GeO2", "space_group": "P4_2/mnm", "property": "a dopant's or impurity's charge states, levels and formation energy", "of": {"defect": "Cu on Ge's site"}, "series": ["Guests on Ge's site in GeO2 (P4_2/mnm)", "Cu on Ge's site in different crystals"], "results": {"r²SCAN": {"method": {"name": "r²SCAN supercell at one k-point, searched from several starting structures in PBEsol, corrected for its size, and set against HSE06's band edges", "program": "VASP 6.6.1 for the supercells and the alignment of the band edges, and our DFT code for the host's permittivities, gap in HSE06 and competing phases, with our own scripts for the search, the relaxations and the size correction", "known_error": "As it's run here, against 45 measured levels of 3d metals on a site (19 in Si or Ge), this method was 0.21 eV off on average, or 17% of the gap (101% at worst), and mostly too high, where guessing mid-gap is 24% off. Any that it didn't find in the gap (8) count as at its edge. That missed our pass mark, since it often mistook the change from one guest to another. As it's run here, 30 levels of 3d metals were 0.19 eV from measured ones on average, or 22% of their mean depth, and mostly too high. Any that it didn't find in the gap (1) count as at its edge. The tests of the method as it's run here weren't blind: the calculation, and our rules for which values count, were refined after results on those cases had been seen, though nothing was fitted to them. With earlier builds and no larger supercell, a blind test passed our mark on 28 levels of Ti to Cu, nearly all in tetrahedral semiconductors, whose depths were 0.18 eV from measured ones on average (21% of the mean depth), though both in gaps of over 3.5 eV were 0.8 eV too high. Formation energies were checked only for 8 interstitial 3d metals in Si, and were 0.43 eV (16%) from measured ones on average, and mostly too low.", "formation_energies": "They are VASP's, and aren't shifted to our DFT code's, since no repeat in that code gave one. Only one of the host's elements is set by our DFT code's formation energy of the host. VASP's PAW files here are lighter, and on 247 binary compounds such files' formation energies differed from our DFT code's by 2% on average, but by up to 0.6 eV an ion in oxides."}, "values": {"stable_charges": null, "transition_levels": null, "formation_energy_with_fermi_level_at_valence_band_top_eV": null, "formation_energy_with_fermi_level_in_mid_gap_eV": null}}, "HSE06": {"method": {"name": "HSE06 supercell at one k-point, with the atoms relaxed from where r²SCAN left them after a search in PBEsol, and also from where the other hybrid did, and corrected for its size", "program": "Our DFT code, after the semilocal runs in VASP 6.6.1, with our own scripts for the search, the relaxations and the size correction", "known_error": "As it's run here, against 45 measured levels of 3d metals on a site (19 in Si or Ge), this method was 0.18 eV off on average, or 16% of the gap (101% at worst), where guessing mid-gap is 24% off. Any that it didn't find in the gap (7) count as at its edge. That missed our pass mark, since it often mistook the change from one guest to another. As it's run here, 30 levels of 3d metals were 0.18 eV from measured ones on average, or 21% of their mean depth. Any that it didn't find in the gap (5) count as at its edge. The tests of the method as it's run here weren't blind: the calculation, and our rules for which values count, were refined after results on those cases had been seen, though nothing was fitted to them."}, "values": {"stable_charges": null, "transition_levels": null}}, "DD-RSH-CAM": {"method": {"name": "DD-RSH-CAM supercell at one k-point, with the atoms relaxed from where r²SCAN left them after a search in PBEsol, and also from where the other hybrid did, and corrected for its size", "program": "Our DFT code, after the semilocal runs in VASP 6.6.1, with our own scripts for the search, the relaxations and the size correction", "known_error": "As it's run here, against 42 measured levels of 3d metals on a site (19 in Si or Ge), this method was 0.23 eV off on average, or 19% of the gap (89% at worst), where guessing mid-gap is 24% off. Any that it didn't find in the gap (7) count as at its edge. That missed our pass mark, since it often mistook the change from one guest to another. It gave no value for 3 more. As it's run here, 27 levels of 3d metals were 0.44 eV from measured ones on average, or 51% of their mean depth. We count that as a miss. Any that it didn't find in the gap (7) count as at its edge. It gave no value for 3 more, which may be the harder ones. The tests of the method as it's run here weren't blind: the calculation, and our rules for which values count, were refined after results on those cases had been seen, though nothing was fitted to them."}, "values": {"stable_charges": null, "transition_levels": null}}}, "explaining_quantities": {"about": "These are for the first supercell, and the charges that came out stable, except those whose energy is only an estimate. Each functional relaxes from the last one's structure, and stops once it's predicted to gain under 8 meV more (16 in r²SCAN, after its first step), so distances may be a few hundredths of an Å off its own minimum, or still the last one's. One k-point can split bonds that should be equal, by as much as 6% for a soft centre in a narrow gap, and so a splitting of that size doesn't show a real distortion. A guest's move off its site may be false too. Orbitals are Kohn–Sham ones at the supercell's one k-point, which misses the band edges, and count from that functional's own valence-band top with no correction for the cell's charge, so they aren't transition levels. The nearest atoms needn't all be bonded.", "host_band_edges_on_r²SCAN's_structure_with_the_mean_potentials_aligned": {"r²SCAN": {"valence_band_top_eV": 0.0, "conduction_band_bottom_eV": 2.48}, "HSE06": {"valence_band_top_eV": -0.94, "conduction_band_bottom_eV": 2.82}}, "r²SCAN": {"moments_and_shares": "within VASP's atomic spheres", "nearest_atoms_of_the_replaced_atom_Å": {"O": [1.88, 1.88, 1.88, 1.88, 1.9, 1.9]}, "by_charge": {"+1": {"is_settled": false, "nearest_atoms_Å": {"O": [1.89, 1.89, 1.89, 1.89, 1.93, 1.93]}, "guest_off_its_site_Å": 0.0, "largest_move_of_a_host_atom_Å": 0.03, "the_cell's_moment_μB": 0, "highest_filled_orbital": {"eV": -0.19, "percent_on_the_guest": 0}, "lowest_empty_orbital": {"eV": -0.17, "percent_on_the_guest": 36}}, "0": {"is_settled": false, "nearest_atoms_Å": {"O": [1.89, 1.89, 1.89, 1.89, 1.95, 1.95]}, "guest_off_its_site_Å": 0.0, "largest_move_of_a_host_atom_Å": 0.05, "the_cell's_moment_μB": 1, "moment_on_the_guest_μB": 0.57, "highest_filled_orbital": {"eV": -0.15, "percent_on_the_guest": 0}, "lowest_empty_orbital": {"eV": -0.03, "percent_on_the_guest": 31}}, "-1": {"is_settled": false, "nearest_atoms_Å": {"O": [1.94, 1.94, 1.94, 1.94, 1.94, 1.94]}, "guest_off_its_site_Å": 0.0, "largest_move_of_a_host_atom_Å": 0.06, "the_cell's_moment_μB": 2, "moment_on_the_guest_μB": 1.04, "highest_filled_orbital": {"eV": -0.06, "percent_on_the_guest": 0}, "lowest_empty_orbital": {"eV": 1.46, "percent_on_the_guest": 58}}, "-2": {"is_settled": false, "nearest_atoms_Å": {"O": [1.96, 1.96, 1.96, 1.96, 2.02, 2.02]}, "guest_off_its_site_Å": 0.0, "largest_move_of_a_host_atom_Å": 0.12, "the_cell's_moment_μB": 1, "moment_on_the_guest_μB": 0.72, "highest_filled_orbital": {"eV": 2.48, "percent_on_the_guest": 72}, "lowest_empty_orbital": {"eV": 3.16, "percent_on_the_guest": 74}}}}, "HSE06": {"moments_and_shares": "Hirshfeld's and Voronoi's, in our DFT code", "nearest_atoms_of_the_replaced_atom_Å": {"O": [1.88, 1.88, 1.88, 1.88, 1.91, 1.91]}, "by_charge": {"+1": {"is_settled": false, "nearest_atoms_Å": {"O": [1.93, 1.93, 1.93, 1.94, 1.94, 1.94]}, "guest_off_its_site_Å": 0.0, "largest_move_of_a_host_atom_Å": 0.14, "the_cell's_moment_μB": 4, "moment_on_the_guest_μB": 1.16, "highest_filled_orbital": {"eV": -0.22, "percent_on_the_guest": 0}, "lowest_empty_orbital": {"eV": 1.07, "percent_on_the_guest": 1}}, "0": {"is_settled": false, "nearest_atoms_Å": {"O": [1.9, 1.93, 1.94, 1.94, 1.95, 1.98]}, "guest_off_its_site_Å": 0.05, "largest_move_of_a_host_atom_Å": 0.14, "the_cell's_moment_μB": 3, "moment_on_the_guest_μB": 1.16, "highest_filled_orbital": {"eV": -0.17, "percent_on_the_guest": 0}, "lowest_empty_orbital": {"eV": 1.2, "percent_on_the_guest": 2}}, "-1": {"is_settled": false, "nearest_atoms_Å": {"O": [1.94, 1.94, 1.94, 1.94, 1.95, 1.95]}, "guest_off_its_site_Å": 0.0, "largest_move_of_a_host_atom_Å": 0.06, "the_cell's_moment_μB": 2, "moment_on_the_guest_μB": 1.16, "highest_filled_orbital": {"eV": -0.11, "percent_on_the_guest": 0}, "lowest_empty_orbital": {"eV": 2.88, "percent_on_the_guest": 58}}, "-2": {"is_settled": false, "nearest_atoms_Å": {"O": [1.97, 1.97, 1.97, 1.97, 2.05, 2.05]}, "guest_off_its_site_Å": 0.0, "largest_move_of_a_host_atom_Å": 0.14, "the_cell's_moment_μB": 1, "highest_filled_orbital": {"eV": 1.44, "percent_on_the_guest": 55}, "lowest_empty_orbital": {"eV": 4.99, "percent_on_the_guest": 0}}}}, "DD-RSH-CAM": {"moments_and_shares": "Hirshfeld's and Voronoi's, in our DFT code", "nearest_atoms_of_the_replaced_atom_Å": {"O": [1.87, 1.87, 1.87, 1.87, 1.92, 1.92]}, "by_charge": {"+1": {"is_settled": false, "nearest_atoms_Å": {"O": [1.92, 1.92, 1.93, 1.93, 1.93, 1.95]}, "guest_off_its_site_Å": 0.01, "largest_move_of_a_host_atom_Å": 0.16, "the_cell's_moment_μB": 2, "moment_on_the_guest_μB": 1.39, "highest_filled_orbital": {"eV": -0.21, "percent_on_the_guest": 0}, "lowest_empty_orbital": {"eV": 3.45, "percent_on_the_guest": 1}}, "0": {"is_settled": false, "nearest_atoms_Å": {"O": [1.88, 1.92, 1.93, 1.95, 1.95, 2.0]}, "guest_off_its_site_Å": 0.07, "largest_move_of_a_host_atom_Å": 0.16, "the_cell's_moment_μB": 3, "moment_on_the_guest_μB": 1.39, "highest_filled_orbital": {"eV": -0.16, "percent_on_the_guest": 0}, "lowest_empty_orbital": {"eV": 3.69, "percent_on_the_guest": 1}}, "-1": {"is_settled": false, "nearest_atoms_Å": {"O": [1.93, 1.93, 1.93, 1.93, 1.95, 1.95]}, "guest_off_its_site_Å": 0.0, "largest_move_of_a_host_atom_Å": 0.06, "the_cell's_moment_μB": 2, "moment_on_the_guest_μB": 1.4, "highest_filled_orbital": {"eV": -0.11, "percent_on_the_guest": 0}, "lowest_empty_orbital": {"eV": 5.49, "percent_on_the_guest": 64}}, "-2": {"is_settled": false, "nearest_atoms_Å": {"O": [1.98, 1.98, 1.98, 1.98, 2.07, 2.07]}, "guest_off_its_site_Å": 0.0, "largest_move_of_a_host_atom_Å": 0.15, "the_cell's_moment_μB": 1, "moment_on_the_guest_μB": 0.88, "highest_filled_orbital": {"eV": 0.67, "percent_on_the_guest": 33}, "lowest_empty_orbital": {"eV": 6.53, "percent_on_the_guest": 0}}}}}, "structure": {"host": {"relaxed_in": "r²SCAN", "relaxed_by": "our DFT code", "cell": {"a": 4.412, "c": 2.87}, "sites": [["Ge", "2a", 0, 0, 0], ["O", "4f", 0.3061, 0.3061, 0]], "starting_structure": "a measured one from the Crystallography Open Database"}, "defect_in_r²SCAN": {"supercell_vectors_Å": [[0.0, 8.823, -5.74], [8.823, 0.0, -5.74], [-8.823, 0.0, -5.74]], "the_16_nearest_atoms_from_the_guest_by_charge_Å": {"+1, not settled": [["O", 0.86, -0.86, -1.44], ["O", -0.86, 0.85, 1.45], ["O", -0.86, 0.86, -1.45], ["O", 0.86, -0.86, 1.45], ["O", 1.36, 1.37, 0.0], ["O", -1.36, -1.37, 0.0], ["Ge", 0.0, 0.0, -2.87], ["Ge", 0.0, 0.0, 2.88], ["O", -1.34, 3.06, 0.0], ["O", 1.34, -3.07, 0.0], ["O", -3.07, 1.34, 0.0], ["O", 3.07, -1.35, 0.0], ["Ge", -2.21, 2.21, 1.43], ["Ge", -2.21, 2.21, -1.43], ["Ge", 2.21, 2.2, -1.45], ["Ge", -2.21, -2.21, -1.45]], "0, not settled": [["O", 0.86, -0.86, 1.44], ["O", -0.86, 0.86, -1.44], ["O", 0.86, -0.86, -1.45], ["O", -0.86, 0.86, 1.45], ["O", 1.38, 1.38, 0.0], ["O", -1.38, -1.38, 0.0], ["Ge", 0.0, 0.0, -2.87], ["Ge", 0.0, 0.0, 2.87], ["O", 3.07, -1.35, 0.0], ["O", 1.35, -3.07, 0.0], ["O", -3.07, 1.35, 0.0], ["O", -1.35, 3.07, 0.0], ["Ge", -2.21, 2.21, -1.43], ["Ge", 2.21, -2.21, 1.43], ["Ge", -2.21, 2.21, 1.43], ["Ge", 2.21, -2.21, -1.43]], "-1, not settled": [["O", 0.88, -0.88, 1.49], ["O", 0.88, -0.88, -1.49], ["O", -0.88, 0.88, 1.49], ["O", -0.88, 0.88, -1.49], ["O", 1.37, 1.37, 0.0], ["O", -1.37, -1.37, 0.0], ["Ge", 0.0, 0.0, 2.85], ["Ge", 0.0, 0.0, -2.85], ["O", 3.07, -1.35, 0.0], ["O", 1.35, -3.07, 0.0], ["O", -3.07, 1.35, 0.0], ["O", -1.35, 3.07, 0.0], ["Ge", 2.19, -2.19, 1.44], ["Ge", 2.19, -2.19, -1.44], ["Ge", -2.19, 2.19, 1.44], ["Ge", -2.19, 2.19, -1.44]], "-2, not settled": [["O", 0.88, -0.89, -1.5], ["O", -0.88, 0.89, 1.5], ["O", 0.89, -0.89, 1.5], ["O", -0.89, 0.89, -1.51], ["O", 1.43, 1.43, 0.0], ["O", -1.43, -1.43, 0.0], ["Ge", 0.0, 0.0, 2.83], ["Ge", 0.0, 0.0, -2.83], ["O", 3.07, -1.35, 0.0], ["O", -3.07, 1.36, 0.0], ["O", 1.36, -3.08, 0.0], ["O", -1.36, 3.08, 0.0], ["Ge", 2.18, -2.18, 1.44], ["Ge", 2.18, -2.18, -1.44], ["Ge", -2.18, 2.18, -1.44], ["Ge", -2.18, 2.18, 1.44]]}}}, "notes": {"on all the methods": ["Charges from +1 to −3 were calculated, in a supercell of 96 atoms whose images lie 10.5 Å apart. There, at one mean-value k-point, away from Γ, VASP relaxed 22 defect structures with PBEsol, and then, with r²SCAN, the best at each charge that the defect held. A relaxation stops, often at its first step in the second functional, once it is predicted to gain under 4 meV more in the first or 8 meV in the second (16 after its first step), and that gain is counted. One that runs out of steps may have up to 50 meV left. The size correction (after Kumagai and Oba) uses a static permittivity of 10.5 to 14.3 by axis.", "Only the nearest neighbours are listed, so longer bonds may be left out.", "Every value leaves out spin–orbit coupling, which in r²SCAN hardly changes the host's gap.", "The host was relaxed with its symmetry kept. On a coarser k-mesh that both codes took, VASP's gap with the supercell's PAW files differs from our DFT code's in HSE06 by −0.042 eV (−1.1%), and in DD-RSH-CAM by −0.134 eV (−2.6%). The conduction-band bottom is set by our DFT code's gap, so depths below it from VASP's cells would change by as much against VASP's own.", "DD-RSH-CAM's share of exact exchange comes from the electronic permittivity in r²SCAN, and wasn't made self-consistent. Fitted to the screening in the random-phase approximation on r²SCAN's bands, its inverse range is 1.53 Å⁻¹.", "The search can miss a lower structure. In the quickest 59 settled defects of a random sample, twelve further random starting structures at each charge that they held lowered the least energy at some Fermi level by over 0.1 eV in 8, in r²SCAN's first supercell, and by up to 1.3 eV (26% of that gap). This record's search had no such random structures.", "To scale any error here, 0.1 eV is 2.7% of this crystal's gap in HSE06. The tests and other runs of ours that the methods' notes cite mostly used earlier builds of the programs."], "on r²SCAN": ["The band edges are HSE06's, by our DFT code, 3.8 eV apart, with the top placed by VASP. Aligned by the mean electrostatic potential, HSE06's valence-band top lies 0.94 eV below r²SCAN's, and its conduction-band bottom 0.34 eV above r²SCAN's, whose gap is 2.48 eV with the supercell's settings. Unless it is said below, a deep level stays put while those edges move, so its depth changes by that edge's shift.", "The defect's levels aren't settled, since at a charge of −3 a run didn't finish or didn't settle.", "The study goes on without counting those runs of the defect, so none of the numbers below is settled. That leaves no calculated state at a charge of −3, though one there may be stable. It may lie far lower, so any formation energy below may be far too high, and any charge beyond those that were calculated is a guess. As the Fermi level rises through the gap, the defect's charge goes from +1 to 0, then −1, then −2. (+1/0) lies 0.43 eV above the valence-band top and 3.33 eV below the conduction-band bottom. (0/−1) lies 0.95 eV above the valence-band top and 2.81 eV below the conduction-band bottom. (−1/−2) lies 3.19 eV above the valence-band top and 0.57 eV below the conduction-band bottom.", "At a charge of −2, with one unpaired electron and 72% of the atoms' spin on one Cu, it has 6 O at 1.96 to 2.02 Å, where Ge had 6 O at 1.88 to 1.91 Å. At a charge of −1, with two unpaired electrons and 54% of the atoms' spin on one Cu, it has 6 O at 1.94 Å, where Ge had 6 O at 1.88 to 1.91 Å. At a charge of 0, with one unpaired electron and 51% of the atoms' spin on one Cu, it has 6 O at 1.89 to 1.95 Å, where Ge had 6 O at 1.88 to 1.91 Å. At a charge of +1, it has 6 O at 1.89 to 1.93 Å, where Ge had 6 O at 1.88 to 1.91 Å.", "Formation energy, not settled: 1.82 eV with the Fermi level in mid-gap (2.32 eV at the valence-band top and −0.63 eV at the conduction-band bottom), under the conditions of growth that favour the defect most, with chemical potentials, counted from the elements at 0 K, of −0.47 eV for Cu and −3.25 eV for Ge, in equilibrium with O₂ gas at 1000 K and 1 bar and solid CuO from the Materials Project. Where the energy is below zero, the defect would form until it had moved the Fermi level.", "At a charge of 0 the defect can capture an electron from the conduction-band bottom, which frees 2.81 eV. Its luminescence isn't settled, since its levels aren't, so these numbers are only for information. The atoms then move, by 0.8 amu^½ Å in mass-weighted distance, and give 0.59 eV to phonons, so the emission peaks at 2.21 eV. Of that relaxation, 0.32 eV is the correction for the cell's size, mostly for the ions' polarisation beyond it. The motion and its forces are only those within the cell. By the forces that set off that motion, the phonons' mean energy is 79 meV, and so the Huang–Rhys factor is 7.5. That makes the band 0.51 eV wide at half its height in the cold, and 0.53 eV at 300 K. The two states' parabolas cross 2.1 eV up, which is the classical barrier to capture without light. Any error in HSE06's gap passes into these energies.", "Where Cu has a partly filled d or f shell, its levels are less sure, since r²SCAN misplaces such a shell. (+1/0) lies inside r²SCAN's own valence band, and is in the gap only if it really stays put while that edge moves to HSE06's.", "The chemical potentials rest on energies at 0 K in r²SCAN, by our DFT code, of the elements, the host and any competing phases, each relaxed within its symmetry and searched for lower magnetic states in small cells. Those phases were picked from lists of known and predicted crystals by earlier calculations and learned potentials' estimates, so one may have been missed. Unmeasured cells that seem to be only the host with a little of the guest weren't counted."], "on HSE06": ["The defect's levels aren't settled, since at a charge of −3 a run didn't finish or didn't settle. The study goes on without counting those runs of the defect, so none of the numbers below is settled. That leaves no calculated state at a charge of −3, though one there may be stable. It may lie far lower, so any formation energy below may be far too high, and any charge beyond those that were calculated is a guess.", "Our DFT code then relaxed the perfect cell and six of the defect's structures in HSE06, on the same lattice. The perfect cell's atoms moved by up to 0.01 Å, which gained 0.04 eV, and the defect's structures were given the same moves beforehand. The valence-band top and the gap of 3.78 eV are HSE06's by our DFT code for the crystal's own cell, whose atoms were relaxed likewise, but on a k-mesh and with its symmetry kept. That widened the gap by 0.02 eV.", "At each structure's end our DFT code searched for a lower electronic state, with the net spin free. The atoms were held in that search, so it can miss a state that is lower only once they have moved. At a charge of +1 the state that counts is that search's, with four unpaired electrons, and lies 0.11 eV below the state with two unpaired electrons from which the search began, which is part of its gain on relaxing.", "At a charge of +1 the defect was also relaxed from the structure and spin that it has in DD-RSH-CAM, which gave the state that counts, whose gain on relaxing is from there. At a charge of 0 the defect was also relaxed from the structure and spin that it has in DD-RSH-CAM, which gave the state that counts, whose gain on relaxing is from there.", "As the Fermi level rises through the gap, the defect's charge goes from +1 to 0, then −1, then −2. (+1/0) lies 0.02 eV above the valence-band top and 3.76 eV below the conduction-band bottom. (0/−1) lies 0.34 eV above the valence-band top and 3.43 eV below the conduction-band bottom. (−1/−2) lies 2.49 eV above the valence-band top and 1.29 eV below the conduction-band bottom.", "Counting from the valence-band top, the study from r²SCAN's energies, in HSE06's gap of 3.76 eV on r²SCAN's structure, has (+1/0) at 0.43 eV; (0/−1) at 0.95 eV; (−1/−2) at 3.19 eV.", "At a charge of −2, with one unpaired electron and 78% of the atoms' spin on one Cu, it has 6 O at 1.97 to 2.05 Å, where Ge had 6 O at 1.87 to 1.92 Å. At a charge of −1, with two unpaired electrons and 57% of the atoms' spin on one Cu, it has 6 O at 1.94 Å, where Ge had 6 O at 1.87 to 1.92 Å. At a charge of 0, with three unpaired electrons and 67% of the atoms' spin on one Cu and one O, it has 6 O at 1.90 to 1.98 Å, where Ge had 6 O at 1.87 to 1.92 Å. At a charge of +1, with four unpaired electrons and 73% of the atoms' spin on one Cu and two O, it has 6 O at 1.93 Å, where Ge had 6 O at 1.87 to 1.92 Å.", "The defect's own relaxation in HSE06 gained 0.14 eV at +1, 0.02 eV at 0, 0.01 eV at −1 and 0.04 eV at −2.", "At a charge of −2 the defect can capture a hole from the valence-band top, which frees 2.49 eV. Its luminescence isn't settled, since its levels aren't, so these numbers are only for information. The atoms then move, by 1.0 amu^½ Å in mass-weighted distance, and give 0.85 eV to phonons, so the emission peaks at 1.64 eV. Of that relaxation, 0.34 eV is the correction for the cell's size, mostly for the ions' polarisation beyond it. The motion and its forces are only those within the cell. By the forces that set off that motion, the phonons' mean energy is 85 meV, and so the Huang–Rhys factor is 10.0. That makes the band 0.63 eV wide at half its height in the cold, and 0.66 eV at 300 K. The two states' parabolas cross 0.79 eV up, which is the classical barrier to capture without light. Any error in HSE06's gap passes into these energies.", "Where Cu has a partly filled d or f shell, its levels are less sure, since its starting structures and spins come from semilocal functionals, and a hybrid too can misplace such a shell."], "on DD-RSH-CAM": ["The defect's levels aren't settled, since at a charge of −3 a run didn't finish or didn't settle. The study goes on without counting those runs of the defect, so none of the numbers below is settled. That leaves no calculated state at a charge of −3, though one there may be stable. It may lie far lower, so any formation energy below may be far too high, and any charge beyond those that were calculated is a guess.", "Our DFT code then relaxed the perfect cell and six of the defect's structures in DD-RSH-CAM, on the same lattice. The perfect cell's atoms moved by up to 0.01 Å, which gained 0.12 eV, and the defect's structures were given the same moves beforehand. The valence-band top and the gap of 5.19 eV are DD-RSH-CAM's by our DFT code for the crystal's own cell, whose atoms were relaxed likewise, but on a k-mesh and with its symmetry kept. That widened the gap by 0.04 eV. DD-RSH-CAM's share of exact exchange falls from 100% at short range to 25% at long range, which is the inverse of the crystal's electronic permittivity, and is half way between at 0.3 Å.", "At each structure's end our DFT code searched for a lower electronic state, with the net spin free. The atoms were held in that search, so it can miss a state that is lower only once they have moved. At a charge of +1 the state that counts is that search's, with two unpaired electrons, and lies 2.88 eV below the state with no net spin from which the search began, which is part of its gain on relaxing. At a charge of 0 the state that counts is that search's, with three unpaired electrons, and lies 0.09 eV below the state with one unpaired electron from which the search began, which is part of its gain on relaxing.", "At a charge of +1 the defect was also relaxed from the structure and spin that it has in HSE06, which gave no clearly lower state that it holds tightly. At a charge of 0 the defect was also relaxed from the structure and spin that it has in HSE06, which gave no clearly lower state that it holds tightly.", "As the Fermi level rises through the gap, the defect's charge goes from +1 to 0, then −1, then −2. (+1/0) lies 1.04 eV above the valence-band top and 4.15 eV below the conduction-band bottom. (0/−1) lies 1.51 eV above the valence-band top and 3.68 eV below the conduction-band bottom. (−1/−2) lies 3.12 eV above the valence-band top and 2.08 eV below the conduction-band bottom.", "Counting from the valence-band top, the study from r²SCAN's energies, in HSE06's gap of 3.8 eV, has (+1/0) at 0.43 eV; (0/−1) at 0.95 eV; (−1/−2) at 3.19 eV. That puts (+1/0) 3.33 eV, (0/−1) 2.81 eV and (−1/−2) 0.57 eV below HSE06's conduction-band bottom.", "At a charge of −2, with one unpaired electron and 87% of the atoms' spin on one Cu, it has 6 O at 1.98 to 2.07 Å, where Ge had 6 O at 1.87 to 1.92 Å. At a charge of −1, with two unpaired electrons and 69% of the atoms' spin on one Cu, it has 6 O at 1.93 to 1.95 Å, where Ge had 6 O at 1.87 to 1.92 Å. At a charge of 0, with three unpaired electrons and 78% of the atoms' spin on one Cu and one O, it has 6 O at 1.88 to 2.00 Å, where Ge had 6 O at 1.87 to 1.92 Å. At a charge of +1, with two unpaired electrons and 83% of the atoms' spin on one Cu and two O, it has 6 O at 1.92 to 1.95 Å, where Ge had 6 O at 1.87 to 1.92 Å.", "The defect's own relaxation in DD-RSH-CAM gained 3.07 eV at +1, 0.92 eV at 0, 0.01 eV at −1 and 0.09 eV at −2.", "At a charge of −2 the defect can capture a hole from the valence-band top, which frees 3.12 eV. Its luminescence isn't settled, since its levels aren't, so these numbers are only for information. The atoms then move, by 1.1 amu^½ Å in mass-weighted distance, and give 1.00 eV to phonons, so the emission peaks at 2.12 eV. Of that relaxation, 0.36 eV is the correction for the cell's size, mostly for the ions' polarisation beyond it. The motion and its forces are only those within the cell. By the forces that set off that motion, the phonons' mean energy is 86 meV, and so the Huang–Rhys factor is 12. That makes the band 0.69 eV wide at half its height in the cold, and 0.71 eV at 300 K. The two states' parabolas cross 1.1 eV up, which is the classical barrier to capture without light. Any error in DD-RSH-CAM's gap passes into these energies.", "Where Cu has a partly filled d or f shell, its levels are less sure, since its starting structures and spins come from semilocal functionals, and a hybrid too can misplace such a shell."]}, "run_times": ["HSE06 single point, with a search for lower states, in our DFT code, 2 runs (96 atoms): 311 to 1,329 s each on 8 vCPUs (AMD EPYC, Intel Xeon).", "HSE06 relaxation, with a search for lower states, in our DFT code, 7 runs (96 atoms): 208 to 3,052 s each on 8 vCPUs (AMD EPYC, Intel Xeon).", "HSE06 band edges of the host in our DFT code (6 atoms): 5 s on 16 vCPUs (AMD EPYC).", "HSE06 relaxation of the host's own cell in our DFT code (6 atoms): 18 s on 8 vCPUs (AMD EPYC).", "HSE06 band edges of the host in our DFT code (6 atoms): 11 s on 8 vCPUs (AMD EPYC).", "DD-RSH-CAM single point, with a search for lower states, in our DFT code, 2 runs (96 atoms): 430 to 1,040 s each on 8 vCPUs (AMD EPYC).", "DD-RSH-CAM relaxation, with a search for lower states, in our DFT code, 7 runs (96 atoms): 293 to 12,438 s each on 8 vCPUs (AMD EPYC, Intel Xeon).", "DD-RSH-CAM band edges of the host in our DFT code (6 atoms): 8 s on 16 vCPUs (AMD EPYC).", "DD-RSH-CAM relaxation of the host's own cell in our DFT code (6 atoms): 23 s on 8 vCPUs (AMD EPYC).", "DD-RSH-CAM band edges of the host in our DFT code (6 atoms): 26 s on 8 vCPUs (AMD EPYC)."]}